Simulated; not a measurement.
{"step": "SiCl3CH3* → SiCl2CH3* + Cl*", "face": "Mo₅Si₃(110)", "about": "Part of a network of reactions for the thermal atomic layer deposition of Mo5Si3 on itself. The slab was cut from the crystal at rev-vdW-DF2's lattice (a = 9.661, c = 4.905 Å), and is 6.8 Å thick, with its lowest 39% of atoms held and Si outermost. In rev-vdW-DF2 it had the lowest surface energy of 18 endings of 3 low-index faces that aren't polar, each in its smallest cell, at chemical potentials midway between those of the film's equilibria with its two neighbouring solids. In rev-vdW-DF2's tests of this slab with Cl, CO and an adatom, a finer k-mesh than the energies' moved an energy of adsorption by up to 0.01 eV (0.7%), a wider cell (where the site was the same) by 0.010 eV (0.5%), and more held layers by 0.11 eV (5.8%), where the percentages are of those energies' mean size.", "method": "Plane-wave PAW DFT in our DFT code. rev-vdW-DF2 made the structures and vibrations, from starts that learned potentials proposed, and r²SCAN+rVV10, optB88-vdW and RPBE are single points on those structures. optB88-vdW is close kin to rev-vdW-DF2, so their agreement shows little, and RPBE has no dispersion, so it binds large fragments too weakly. A star marks what is adsorbed. Each fragment is alone in its cell on a clean face, where a film that grows is crowded and rough. Energies are electronic, with no zero-point energy unless they say so. The slab is Mo30Si24, with its lowest 21 atoms held, in a cell of 1.01 nm² by 25 Å, with a dipole correction. Its k-mesh is 2×2 shifted for structures and 3×3 for energies, which are extrapolated from a Gaussian smearing of 0.2 eV. Each energy had a search for lower electronic states. rev-vdW-DF2's also tested for a magnet, and the other methods have spin only where it found one. Wavenumbers are with the slab held still, so by the reduced mass the stretch of a bond to one of its atoms is too low, by up to about half where that atom is much the lighter. Reactants and products are each at their lowest found, and apart, from runs that aren't among those timed here. For a metal complex that any cycle doses, a whole silane, H2, O2, O3 and N2O, that is only among the forms in which it lands from the gas. Free molecules and solids were relaxed in rev-vdW-DF2 too, in cells and meshes of their own, and each method has one cutoff for them and the slab. Atoms count as bonded within 1.22 times the sum of their covalent radii plus 0.1 Å, and hollows of different stacking aren't told apart.", "search": "The learned potential PET-MAD began 18 scans and 40 guesses with the bonds half made, and refined the lowest, which it also tried at 24 other places. Another learned potential climbed from 32 copies of the lowest tops. DFT tried 4 of the lowest paths, and a lower one may exist. Moves between sites and conformers are taken to be faster than the step. One calculator jumped between all these structures, which is the likely cause of any warning on its trajectory's energy.", "known_errors": ["Against 15 barriers of small molecules on Ru, Rh, Ir and NiAl, derived from measurements (three are those of functionals that match molecular beams, one of them RPBE), the mean absolute error was 0.41 eV (46% of the mean size) in rev-vdW-DF2, 0.50 (55%) in r²SCAN+rVV10, 0.35 (39%) in optB88-vdW and 0.16 (18%) in RPBE. On average rev-vdW-DF2 put the 7 from the gas 0.56 eV (77%) too low, the 5 splittings on the surface 0.29 eV (31%) too low and the 3 recombinations 0.28 eV (22%) too high. In rev-vdW-DF2, 29 differences between them of over 0.2 eV (0.87 on average) were 58% off, and 86% had the right sign. So rev-vdW-DF2 missed our pass mark (0.2 eV and 25%, with differences under 50% off and 85% right in sign). RPBE met it. Trends between faces are barely tested. No measured case had a halogen, a precursor or a large ligand, or was on Mo or a silicide.", "A random 162 steps were searched again on PET-MAD alone, about three times as hard and from another seed. In rev-vdW-DF2 its top was over 0.1 eV lower (about 14% of a typical barrier) in 24, and that much higher in 11. Only 10 of the lower ones were converged saddles that lead to the products, and those were at most 0.5 eV lower.", "As a test of the program alone, VASP made r²SCAN+rVV10 single points on the same structures for 1099 steps of smaller fragments without spin. Its barriers differed from our DFT code's by a mean 0.004 eV (0.6% of their mean size), and by at most 0.03."], "outcome": "The top is a saddle that was converged on DFT's forces, with a negative curvature along its mode. DFT relaxations from its two sides gave the structures before and after it. Those could stop at 0.05 eV/Å, so either may be a shelf and no true minimum.", "top_above_the_reactants_eV": {"rev-vdW-DF2": 0.58, "r²SCAN+rVV10": 0.7, "optB88-vdW": 0.64, "RPBE": 0.93, "range": "0.35 eV, 49% of their mean size (0.12 eV without RPBE)"}, "top_above_the_free_molecule_eV": {"rev-vdW-DF2": 0.16, "r²SCAN+rVV10": 0.26, "optB88-vdW": 0.11, "RPBE": 1.15, "range": "1.04 eV, 248% of their mean size (0.15 eV without RPBE)", "signs": "agree"}, "reaction_energy_eV": {"rev-vdW-DF2": -1.37, "r²SCAN+rVV10": -1.32, "optB88-vdW": -1.29, "RPBE": -0.62, "range": "0.75 eV, 65% of their mean size (0.08 eV without RPBE)", "signs": "agree"}, "rates": {"about": "By transition-state theory, at kT/h over the highest in free energy of the top and the two sides, with no tunnelling, diffusion or count of equivalent paths. Where two fragments meet, a constant is per site, and is to be multiplied by both coverages. The adsorbate's atoms vibrate harmonically on a rigid slab, with imaginary modes and those under 50 cm⁻¹ raised to that, which understates the entropy of what is loosely bound.", "°C": [200, 300, 400], "forward": {"rev-vdW-DF2_zero_point_change_to_the_top_eV": -0.02, "rev-vdW-DF2_prefactor_over_the_top_at_300_°C_per_s": "6.8e+11", "log10_rate_constant_per_s": {"rev-vdW-DF2": [5.9, 6.9, 7.7], "r²SCAN+rVV10": [4.6, 5.9, 6.8], "optB88-vdW": [5.2, 6.4, 7.2], "RPBE": [2.2, 3.9, 5.1], "range": [3.7, 3.0, 2.6], "range_without_RPBE": [1.3, 1.0, 0.9]}}, "backward": {"rev-vdW-DF2_zero_point_change_to_the_top_eV": -0.01, "rev-vdW-DF2_prefactor_over_the_top_at_300_°C_per_s": "9.1e+12", "log10_rate_constant_per_s": {"rev-vdW-DF2": [-7.7, -4.1, -1.5], "r²SCAN+rVV10": [-8.5, -4.7, -2.1], "optB88-vdW": [-7.5, -3.9, -1.4], "RPBE": [-3.4, -0.5, 1.5], "range": [5.1, 4.2, 3.6], "range_without_RPBE": [1.0, 0.8, 0.7]}}, "from_the_gas": {"about": "Of an ideal gas that is trapped at every collision, and then either leaves or takes this step, on 15 sites a nm².", "collisions_per_site_and_s_at_10_Pa": [6600.0, 6000.0, 5500.0], "log10_chance_per_collision": {"rev-vdW-DF2": [-6.4, -5.9, -5.5], "r²SCAN+rVV10": [-7.4, -6.7, -6.2], "optB88-vdW": [-5.8, -5.4, -5.1], "RPBE": [-16.9, -14.6, -12.9], "range": [11.1, 9.2, 7.8], "range_without_RPBE": [1.6, 1.3, 1.1]}}}, "in_rev-vdW-DF2": {"apart": {"SiCl3CH3*": "no bond to the slab", "SiCl2CH3*": "Si to 1 Mo; Cl to 1 Mo", "Cl*": "Cl to 2 Mo"}, "along_the_path": {"before": {"eV_against_the_top_on_the_structures_mesh": -0.52, "parting_Si5–Cl8_Å": 2.06, "bonded": "no bond to the slab"}, "top": {"eV_against_the_top_on_the_structures_mesh": 0.0, "parting_Si5–Cl8_Å": 2.33, "bonded": "Si to 1 Si; Cl to 1 Mo"}, "after": {"eV_against_the_top_on_the_structures_mesh": -1.64, "parting_Si5–Cl8_Å": 4.11, "bonded": "Si to 1 Si; Cl to 2 Mo"}}, "at_the_top": {"bonds_to_the_slab_Å": {"Si5–Si(s)": [2.87], "Cl8–Mo(s)": [2.52]}, "own_bonds_Å": {"C1–H2": 1.1, "C1–H3": 1.1, "C1–H4": 1.1, "C1–Si5": 1.88, "Si5–Cl6": 2.08, "Si5–Cl7": 2.1, "Si5–Cl8": 2.33}, "bader_charge_e": -0.27, "bader_charges_e": {"C1": -0.69, "H2": 0.03, "H3": 0.04, "H4": 0.05, "Si5": 2.41, "Cl6": -0.73, "Cl7": -0.73, "Cl8": -0.64}, "work_function_eV": {"clean": 4.92, "with_it": 5.16}, "d_band_centre_of_the_bonded_atoms_when_clean_eV": -0.32, "largest_move_of_a_slab_atom_Å": 0.12, "wavenumbers_cm-1": "78i 21 26 58 70 117 136 153 169 179 221 258 281 428 487 675 762 802 1217 1383 1389 2937 3024 3037", "structure_Å": "C1 0.00 0.00 3.24; H2 0.93 0.09 2.66; H3 -0.64 0.87 3.02; H4 0.22 -0.02 4.32; Si5 -0.91 -1.59 2.80; Cl6 0.31 -3.26 2.93; Cl7 -2.15 -1.76 4.50; Cl8 -2.73 -2.29 1.53; Si(s) -0.05 -1.11 0.11; Mo(s) -2.38 -1.80 -0.92"}}, "notes": ["SiCl3CH3* is taken as it lands from the gas, with no full bond from its Si to the slab. A form with one may be much lower, and may be the one in which it lands on another face.", "In RPBE the reactant lies above the free molecule at this structure, so that method's rates here mean little."], "run_times": ["a search for a fragment's poses with the learned potential PET-MAD (62 atoms): 338 s on 16 vCPUs (AMD EPYC).", "a search for a step's saddles with the learned potential PET-MAD (62 atoms): 1,295 s on 16 vCPUs (AMD EPYC).", "rev-vdW-DF2 search for a saddle and its ends in our DFT code, with the learned potential PET-MAD choosing the steps, 2 runs (62 atoms): 781 to 821 s each on 16 vCPUs (AMD EPYC, Intel Xeon).", "rev-vdW-DF2 relaxation of a slab in our DFT code (54 atoms): 20 s on 16 vCPUs (AMD EPYC).", "rev-vdW-DF2 single point on a slab in our DFT code, with a search for lower electronic states, 3 runs (54 to 62 atoms): 17 to 171 s each on 16 vCPUs (AMD EPYC, Intel Xeon).", "r²SCAN+rVV10 single point on a slab in our DFT code, with a search for lower electronic states, 2 runs (54 to 62 atoms): 51 to 129 s each on 16 vCPUs (AMD EPYC).", "optB88-vdW single point on a slab in our DFT code, with a search for lower electronic states, 2 runs (54 to 62 atoms): 41 to 46 s each on 16 vCPUs (AMD EPYC, Intel Xeon).", "RPBE single point on a slab in our DFT code, with a search for lower electronic states, 2 runs (54 to 62 atoms): 24 to 41 s each on 16 vCPUs (AMD EPYC, Intel Xeon).", "searches for saddles and their ends with a learned potential, and not DFT (62 atoms): 21 s on one shared H100.", "rev-vdW-DF2 force constants of an adsorbate by finite differences in our DFT code, 2 runs (62 atoms): 470 to 492 s each on 16 vCPUs (AMD EPYC, Intel Xeon)."]}